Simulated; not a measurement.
{"formula": "SrS2O6", "space_group": "R3", "property": "second-order optical susceptibility", "method": {"name": "r²SCAN perturbation theory to third order, for the electrons at low frequency with the ions held, on the structure from r²SCAN+rVV10", "program": "The DFT code, with our own scripts for the figures over directions", "known_error": "In our tests on 17 crystals with gaps over 1.5 eV in r²SCAN, a main entry was typically 15% from the one measured with infrared light and at worst 3 times it, in NaNO₂, and small entries were far rougher."}, "notes": ["The response has local fields but no excitons, and keeps r²SCAN's own gap, which is about 6.1 eV on its k-mesh, though a mesh can miss the band edges.", "d is half of χ⁽²⁾, in Voigt's notation with x along a and z along c. Symmetry, and Kleinman's at low frequency, gives the entries that aren't listed, and all change sign in the inverted crystal.", "A powder's d is Kurtz and Perry's root mean square over orientations, which ignores phase matching. The largest d is a size, without its sign.", "Miller's ratio is the powder's d over the cube of the mean linear susceptibility.", "A direction in square brackets is a lattice vector's.", "The remaining notes are on the crystal's structure and ground state.", "The gap in r²SCAN+rVV10 is typically 20 to 30% too narrow, by our tests."], "structure": {"cell": {"a": 5.883, "c": 16.484}, "sites": [["Sr", "3a", 0, 0, 0], ["S", "3a", 0, 0, 0.2676], ["S", "3a", 0, 0, 0.3981], ["O", "9b", 0.1297, 0.4009, 0.0859], ["O", "9b", 0.1393, 0.7419, 0.9128]], "relaxed_in": "r²SCAN+rVV10", "starting_structure": "a calculated one from the Alexandria database"}, "values": {"powder_d_pm_per_V": 0.64, "largest_d_with_pump_and_harmonic_polarised_alike_pm_per_V": 0.9, "light_polarised_for_that_d": "along [1 −1 0]", "d_pm_per_V": {"d22": 0.9, "d33": 0.29, "d11": 0.04, "d31": -0.01}, "refractive_indices_for_light_polarised": {"across c": 1.479, "along c": 1.464}, "miller_ratio_pm_per_V": 0.395}, "ground_state": {"method": "r²SCAN+rVV10", "program": "dft", "energy_above_hull_meV_per_atom": 138, "magnetic_order": "none"}, "run_times": {"this_property": ["r²SCAN DFPT Raman tensors and χ⁽²⁾ with their ground state (9 atoms, 3×3×3 k-mesh, further k-points of its own for the field's response): 23 s on 16 vCPUs (Intel Xeon)."]}}